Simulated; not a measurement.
{"formula": "Rb2SnGe3O9", "space_group": "P6_3/m", "property": "electric field gradients and quadrupole couplings", "method": {"name": "r²SCAN", "program": "dft", "known_error": "In our tests on 74 crystals, 83 quadrupole couplings of various elements lay typically 10% from the measured ones, and within 25% four times in five, though small ones can be far off."}, "notes": ["The gradients are for atoms at rest. Vzz is the tensor's principal value of largest size. A coupling is the size of eQVzz/h, for the isotope's tabulated quadrupole moment Q (Stone, IAEA, INDC(NDS)-0833, 2021). A site's number counts its element's sites in the structure's order.", "Spin–orbit coupling is left out, which can move the gradients at and beside Sn. In our tests it moved some heavy elements' by next to nothing, and Bi's in Bi₂Se₃ by over half.", "The remaining notes are on the crystal's structure and ground state.", "The gap in r²SCAN is typically 20 to 30% too narrow, by our tests."], "caution": "Some of these results are doubtful; see the notes after them.", "structure": {"cell": {"a": 7.15, "c": 10.483}, "sites": [["Rb", "4f", "1/3", "2/3", 0.0568], ["Sn", "2b", 0, 0, 0], ["Ge", "6h", 0.3719, 0.1291, 0.25], ["O", "6h", 0.4828, 0.4121, 0.25], ["O", "12i", 0.013, 0.7684, 0.6083]], "relaxed_in": "r²SCAN", "starting_structure": "a guess, made by putting other elements into another crystal's structure, and relaxing or resizing it with learned potentials"}, "values": {"sites": {"Rb": {"Vzz_1e21_V_per_m2": 7.46, "asymmetry": 0.0, "Vzz_axis": "along c", "isotope": "87Rb", "quadrupole_coupling_size_MHz": 24.1, "highest_NQR_line_MHz": 12.0}, "Sn": {"Vzz_1e21_V_per_m2": -1.99, "asymmetry": 0.0}, "Ge": {"Vzz_1e21_V_per_m2": 8.63, "asymmetry": 0.87, "isotope": "73Ge", "quadrupole_coupling_size_MHz": 40.9, "highest_NQR_line_MHz": 6.38}, "O1": {"Vzz_1e21_V_per_m2": 11.2, "asymmetry": 0.59, "isotope": "17O", "quadrupole_coupling_size_MHz": 6.91, "highest_NQR_line_MHz": 1.96}, "O2": {"Vzz_1e21_V_per_m2": 11.3, "asymmetry": 0.36, "isotope": "17O", "quadrupole_coupling_size_MHz": 6.98, "highest_NQR_line_MHz": 2.04}}}, "ground_state": {"method": "r²SCAN", "program": "dft", "energy_above_hull_meV_per_atom": 0, "magnetic_order": "none"}, "notes_on_the_results": {"notes": ["Where the asymmetry is near 1, Vzz's sign and axis say little."]}, "run_times": {"this_property": ["r²SCAN single point with electric field gradients (30 atoms, 108 k-points): 18 s on 16 vCPUs (Intel Xeon)."]}}